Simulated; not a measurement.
{"material": "amorphous SiO₂/largely crystalline HfO₂ with an oxide layer of 50% Ac and 50% Tl, at 3.6×10¹⁴ cations/cm²", "family": "thinner and thicker dipole layers between amorphous silica and largely crystalline hafnia", "design": {"dopant": "Ac", "codopant": "Tl", "share": 50, "cations": 4}, "added_cations_1e14_per_cm2": {"Ac": 1.81, "Tl": 1.81}, "method": "Learned potentials made this structure. NEP89 quenched the two films, and PET-MAD relaxed them, and then, with every mass set to 25 u, melted the middle of the stack at 5000 K, held it at 3200 K for 4.5 ps, cooled it to 1400 K in 9 ps and then to 100 K, and relaxed it. r²SCAN at 500 eV (PAW, Γ point, dipole correction) then relaxed it for up to 12 steps, towards 0.12 eV/Å. Atoms tagged 0 stayed where the potentials put them, and those tagged 2 moved as one body. The undoped stacks' and crystalline oxides' values were calculated beforehand in the DFT code, with the same PAW files. A threshold shift is the vacuum step of a blank, which is the same stack with a layer of HfO₂, less this stack's. The blank's layer has as many cations as this one. What HSE06 adds to the blank is taken from a blank with eight. No cell was tested for whether bonds still join the silica to the hafnia.", "check_against_measurements": "At this dose the method failed its check. With La, Al and Y, mean shifts from the blank were 0.165 V off, where predicting no shift gives 0.166, though the three came out in the measured order. From the stack with no layer, which wasn't the check's zero, they were 0.05 V off. The measured values were interpolated or scaled from other doses, and the other elements and quantities are unchecked at this one. No measured shift was compared for Ac. No measured shift was compared for Tl.", "limits": "There is no silicon channel, gate metal or fixed charge, and the layer was put at the interface by hand. The potentials have no explicit long-range electrostatics. PET-MAD's energies favour large dipoles more than r²SCAN's do, so it probably exaggerates differences between layers. The slab's free faces can set its gap. The melt's height is fixed by an assumed volume for each oxide, which the added thickness mostly repeats.", "note": "This is one small glass. Its step scatters from glass to glass by 0.6 to 1.2 V, depending on the layer, so only the mean of many is a prediction. A state's shares are as the DFT code divides it among the atoms, and another division would give other shares.", "zero_of_the_shifts": "The blank only adds HfO₂ to HfO₂, which should shift nothing, yet its vacuum step lies 0.21 ± 0.05 V from that of the stack with no layer, for an unknown cause. So the zero of these shifts is unsure by about that much, and those from the blank were mostly more negative than the measured ones.", "threshold_shift_of_all_cells_V": {"mean": -0.551, "standard_error": 0.073, "cells": 127, "mean_from_the_stack_with_no_layer": -0.332}, "r2SCAN": {"vacuum_step_hafnia_less_silica_eV": -0.596, "slab_gap_eV": 3.451, "highest_filled_state_shares": {"Si": 0.01, "O": 0.6, "Hf": 0.04, "Ac": 0.0, "Tl": 0.34}, "lowest_empty_state_shares": {"Si": 0.0, "O": 0.38, "Hf": 0.62, "Ac": 0.0, "Tl": 0.0}, "threshold_shift_V": -0.761, "largest_force_left_eV_per_angstrom": 0.084, "dopants": {"Ac": {"effective_coordination_number": 4.55, "oxygen_bond_angstrom": 2.495, "share_of_its_oxygens_on_Si": 0.6, "share_of_its_oxygens_on_Hf": 0.5}, "Tl": {"effective_coordination_number": 3.56, "oxygen_bond_angstrom": 2.593, "share_of_its_oxygens_on_Si": 0.33, "share_of_its_oxygens_on_Hf": 0.67}}, "Si_O_Si_bridges": 45, "oxygens_on_one_Si": 6, "O_O_bonds": 0}, "structure_from_the_learned_potentials": {"cell_angstrom": [10.5, 10.5, 28.0], "elements": "Si Si O O O O Si Si O Si Si Si O O Si O O O O O Si Si Si O Si Si O O Si Si O Si O O O O O Si Si O O O O O O O O O O O Si O Si O O O Si O O O Si O O O O O O O O Si Si O O O O O O O O Hf Hf O Hf Hf O O Hf O O Hf Hf O O O Hf O O O O O O O Hf O O Hf Hf Hf Hf O O Hf Hf O O O Hf Hf O O O O O O Hf O O Hf Hf O O O O Hf O O Hf O O O Hf O Hf O O Ac Tl O Ac O Tl O", "tags": "01010001011101111101010101100000111011110001101110110101101000011001101012222211222222211221121212121111111222211221222111212212121221111122111111111111", "positions_angstrom": [[0.085, 1.847, 6.277], [1.006, 8.114, 9.271], [5.733, 1.923, 8.94], [1.819, 3.257, 11.704], [9.48, 2.924, 5.646], [9.494, 8.159, 6.217], [8.336, 3.964, 6.273], [0.589, 9.313, 12.015], [6.788, 7.422, 5.987], [3.324, 2.841, 11.296], [6.888, 1.781, 10.068], [3.068, 0.335, 12.638], [6.843, 3.628, 5.698], [2.982, 6.952, 11.687], [4.223, 8.01, 11.428], [4.398, 3.542, 12.302], [5.649, 7.404, 11.96], [9.586, 10.02, 11.93], [8.656, 5.58, 6.168], [8.035, 7.208, 13.162], [0.212, 9.227, 6.568], [0.282, 3.857, 11.432], [4.4, 2.756, 8.544], [9.952, 3.174, 12.616], [8.275, 7.118, 6.649], [8.618, 7.292, 9.77], [1.265, 9.027, 10.58], [4.267, 8.167, 5.206], [3.259, 9.254, 5.956], [3.869, 7.798, 8.324], [1.657, 8.867, 5.845], [5.261, 3.991, 5.959], [6.588, 2.659, 13.661], [7.865, 6.217, 10.726], [6.382, 8.062, 15.005], [4.216, 2.88, 5.334], [3.861, 9.393, 12.264], [7.978, 9.781, 11.53], [7.012, 6.502, 12.102], [3.628, 3.369, 9.801], [1.594, 2.156, 5.728], [10.28, 0.24, 6.081], [2.362, 7.375, 8.752], [4.514, 8.11, 9.805], [1.455, 10.45, 12.727], [8.092, 7.309, 8.269], [8.354, 1.645, 9.401], [3.439, 1.227, 11.299], [6.702, 3.052, 11.041], [3.715, 9.208, 7.526], [6.039, 3.532, 12.463], [8.076, 8.694, 10.378], [5.203, 6.975, 5.885], [6.501, 5.083, 12.664], [8.313, 3.641, 7.853], [7.329, 9.616, 13.006], [7.668, 8.471, 14.189], [0.012, 2.103, 7.879], [10.24, 7.156, 9.681], [4.516, 6.73, 7.325], [3.172, 1.799, 6.005], [5.078, 5.465, 5.259], [3.427, 1.845, 7.616], [0.641, 5.465, 11.644], [10.107, 3.574, 9.958], [3.462, 0.288, 5.448], [4.916, 3.97, 7.571], [2.073, 6.191, 17.045], [6.992, 0.463, 11.019], [9.313, 2.744, 8.747], [1.614, 6.479, 12.468], [0.502, 9.185, 8.187], [10.226, 6.24, 15.432], [4.308, 4.21, 20.982], [1.831, 2.454, 22.739], [4.64, 5.959, 22.793], [9.89, 2.452, 22.794], [1.831, 5.957, 22.74], [5.693, 5.912, 18.222], [9.509, 5.769, 17.177], [3.197, 9.456, 21.266], [7.08, 9.458, 22.738], [5.785, 7.705, 22.368], [0.533, 4.202, 22.369], [4.307, 0.707, 20.982], [1.78, 7.707, 20.781], [0.532, 7.703, 22.368], [7.94, 9.542, 18.929], [5.038, 0.43, 18.345], [0.536, 0.702, 22.369], [8.448, 9.455, 21.266], [10.006, 2.383, 15.333], [7.929, 0.831, 16.881], [9.56, 0.704, 20.981], [3.972, 1.981, 17.585], [7.03, 7.703, 20.781], [8.157, 5.902, 19.169], [1.831, 9.455, 22.739], [0.178, 9.476, 19.107], [7.082, 5.958, 22.741], [3.056, 5.889, 19.19], [3.002, 2.547, 19.185], [6.875, 4.315, 18.657], [2.513, 0.7, 17.21], [0.526, 8.436, 16.801], [1.13, 7.789, 18.767], [1.766, 4.354, 18.448], [3.196, 5.959, 21.267], [5.782, 0.705, 22.369], [4.639, 9.456, 22.793], [7.078, 2.455, 22.738], [1.488, 7.205, 15.492], [7.017, 7.61, 18.647], [9.89, 5.953, 22.791], [1.78, 4.206, 20.783], [2.017, 5.85, 13.903], [8.447, 2.453, 21.267], [8.447, 5.954, 21.266], [4.637, 2.459, 22.794], [10.373, 0.663, 17.227], [0.311, 4.129, 16.961], [5.515, 8.41, 17.75], [9.558, 4.201, 20.982], [8.178, 2.494, 19.112], [3.197, 2.458, 21.266], [7.03, 0.705, 20.782], [3.46, 7.847, 15.818], [5.782, 4.207, 22.37], [9.514, 2.522, 17.335], [7.027, 4.207, 20.783], [0.458, 2.56, 18.819], [1.78, 0.708, 20.781], [9.558, 7.704, 20.979], [3.945, 7.192, 17.729], [8.175, 4.231, 17.076], [8.452, 7.584, 17.246], [6.872, 0.882, 18.601], [5.833, 2.793, 17.953], [4.308, 7.708, 20.98], [9.89, 9.453, 22.793], [1.258, 0.718, 18.688], [0.266, 5.933, 18.801], [9.218, 9.531, 17.085], [2.924, 8.645, 18.691], [2.935, 3.581, 16.777], [1.636, 3.253, 14.743], [5.293, 5.954, 15.063], [0.755, 7.889, 12.849], [8.594, 1.52, 13.834], [8.806, 9.289, 15.045], [4.85, 9.919, 15.627], [3.19, 1.293, 13.911]]}, "structure_after_r2SCAN": {"cell_angstrom": [10.5, 10.5, 28.0], "elements": "Si Si O O O O Si Si O Si Si Si O O Si O O O O O Si Si Si O Si Si O O Si Si O Si O O O O O Si Si O O O O O O O O O O O Si O Si O O O Si O O O Si O O O O O O O O Si Si O O O O O O O O Hf Hf O Hf Hf O O Hf O O Hf Hf O O O Hf O O O O O O O Hf O O Hf Hf Hf Hf O O Hf Hf O O O Hf Hf O O O O O O Hf O O Hf Hf O O O O Hf O O Hf O O O Hf O Hf O O Ac Tl O Ac O Tl O", "tags": "01010001011101111101010101100000111011110001101110110101101000011001101012222211222222211221121212121111111222211221222111212212121221111122111111111111", "positions_angstrom": [[0.085, 1.847, 6.277], [0.998, 8.087, 9.253], [5.733, 1.923, 8.94], [1.782, 3.067, 11.682], [9.48, 2.924, 5.646], [9.494, 8.159, 6.217], [8.336, 3.964, 6.273], [0.65, 9.211, 12.035], [6.788, 7.422, 5.987], [3.304, 2.722, 11.284], [6.895, 1.67, 10.063], [3.175, 0.198, 12.64], [6.843, 3.628, 5.698], [3.038, 6.876, 11.579], [4.294, 7.914, 11.378], [4.357, 3.448, 12.288], [5.723, 7.282, 11.85], [9.647, 9.934, 11.967], [8.656, 5.58, 6.168], [8.143, 7.001, 12.97], [0.212, 9.227, 6.568], [0.287, 3.771, 11.452], [4.4, 2.756, 8.544], [9.953, 3.137, 12.662], [8.275, 7.118, 6.649], [8.659, 7.168, 9.746], [1.253, 8.979, 10.561], [4.267, 8.167, 5.206], [3.259, 9.254, 5.956], [3.869, 7.798, 8.324], [1.657, 8.867, 5.845], [5.261, 3.991, 5.959], [6.482, 2.617, 13.749], [7.875, 6.029, 10.592], [6.51, 7.674, 14.887], [4.216, 2.88, 5.334], [3.973, 9.271, 12.246], [8.055, 9.645, 11.553], [7.042, 6.33, 11.977], [3.605, 3.315, 9.805], [1.594, 2.156, 5.728], [10.28, 0.24, 6.081], [2.362, 7.375, 8.752], [4.564, 8.096, 9.764], [1.566, 10.31, 12.732], [8.092, 7.309, 8.269], [8.344, 1.617, 9.352], [3.485, 1.113, 11.29], [6.706, 2.864, 11.122], [3.715, 9.208, 7.526], [5.982, 3.413, 12.484], [8.162, 8.538, 10.435], [5.203, 6.975, 5.885], [6.489, 4.956, 12.589], [8.313, 3.641, 7.853], [7.414, 9.437, 13.033], [7.779, 8.162, 14.09], [0.012, 2.103, 7.879], [10.276, 7.057, 9.602], [4.516, 6.73, 7.325], [3.172, 1.799, 6.005], [5.078, 5.465, 5.259], [3.427, 1.845, 7.616], [0.72, 5.363, 11.569], [10.08, 3.524, 9.982], [3.462, 0.288, 5.448], [4.916, 3.97, 7.571], [2.232, 5.702, 17.087], [7.083, 0.328, 10.998], [9.313, 2.744, 8.747], [1.699, 6.374, 12.388], [0.502, 9.185, 8.187], [10.569, 5.483, 15.429], [4.454, 3.52, 20.942], [1.978, 1.764, 22.7], [4.787, 5.269, 22.754], [10.037, 1.762, 22.754], [1.978, 5.267, 22.7], [5.852, 5.283, 18.224], [9.684, 5.116, 17.162], [3.344, 8.766, 21.227], [7.227, 8.768, 22.698], [5.932, 7.015, 22.328], [0.68, 3.512, 22.329], [4.454, 0.017, 20.943], [1.927, 7.017, 20.741], [0.68, 7.013, 22.328], [8.083, 8.885, 18.863], [5.154, -0.176, 18.278], [0.683, 0.013, 22.329], [8.595, 8.765, 21.226], [10.104, 1.822, 15.324], [8.048, 0.218, 16.851], [9.707, 0.014, 20.942], [4.096, 1.375, 17.478], [7.177, 7.013, 20.741], [8.327, 5.228, 19.119], [1.978, 8.765, 22.7], [0.347, 8.818, 19.131], [7.228, 5.268, 22.701], [3.222, 5.212, 19.173], [3.16, 1.857, 19.138], [7.023, 3.657, 18.613], [2.654, 0.077, 17.138], [0.631, 7.858, 16.781], [1.282, 7.148, 18.755], [1.926, 3.674, 18.473], [3.343, 5.269, 21.227], [5.93, 0.016, 22.329], [4.786, 8.766, 22.753], [7.225, 1.765, 22.698], [1.682, 6.719, 15.52], [7.204, 6.952, 18.599], [10.038, 5.263, 22.751], [1.927, 3.516, 20.744], [2.181, 5.689, 13.762], [8.594, 1.763, 21.228], [8.594, 5.264, 21.226], [4.784, 1.769, 22.755], [10.507, 0.001, 17.232], [0.462, 3.476, 17.021], [5.705, 7.782, 17.721], [9.704, 3.512, 20.943], [8.31, 1.841, 19.077], [3.344, 1.768, 21.226], [7.177, 0.015, 20.742], [3.653, 7.296, 15.869], [5.929, 3.517, 22.33], [9.668, 1.847, 17.339], [7.174, 3.517, 20.744], [0.609, 1.872, 18.827], [1.927, 0.018, 20.742], [9.705, 7.015, 20.939], [4.11, 6.6, 17.78], [8.332, 3.594, 17.032], [8.604, 6.919, 17.155], [6.987, 0.236, 18.558], [5.977, 2.16, 17.878], [4.456, 7.018, 20.94], [10.037, 8.763, 22.753], [1.433, 0.038, 18.647], [0.41, 5.306, 18.793], [9.315, 8.922, 16.996], [3.09, 8.055, 18.768], [3.066, 3.047, 16.816], [1.619, 3.018, 14.766], [5.571, 5.49, 15.121], [0.811, 7.749, 12.784], [8.506, 1.44, 13.797], [8.982, 8.77, 14.982], [4.927, 9.38, 15.6], [3.358, 1.108, 13.927]]}, "run_times": ["melt and quench of 2 cells with the learned potential PET-MAD, 64 runs (152 atoms): 2,760 to 8,044 s each on 4 vCPUs (AMD EPYC).", "r²SCAN relaxation, 127 runs (152 atoms): 263 to 1,882 s each on 16 vCPUs (AMD EPYC, Intel Xeon).", "HSE06 single point, 4 runs (152 atoms): 665 to 1,235 s each on 16 vCPUs (AMD EPYC, Intel Xeon)."]}